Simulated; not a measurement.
{"formula": "MgMn2S4", "space_group": "Imma", "property": "dielectric response", "method": {"name": "PBEsol+U (U = 3.9 eV on Mn) perturbation theory, at 0 K", "program": "dft", "known_error": "In our tests of PBEsol on magnetic insulators, nearly all with a U, the electronic permittivity was typically 17% above the measured one (17 crystals, whose mean errors ran from 5 to 40%), and the static one typically 15% off, mostly too high, and at worst by about 43% (19, many measured at room temperature)."}, "notes": ["The remaining notes are on the crystal's structure and ground state.", "r²SCAN can choose the wrong magnetic order, or give one to a crystal that really has none."], "caution": "The crystal's structure or ground state is in some doubt; see the notes after the results.", "values": {"static_permittivity": null, "electronic_permittivity": null, "ionic_permittivity": null, "refractive_index": null, "principal_refractive_indices": null, "birefringence": null, "reflectance_below_the_gap": null, "electronic_polarisability_Å3_per_formula_unit": null, "static_permittivity_tensor": null, "electronic_permittivity_tensor": null, "born_charges_e": null, "infrared_active_frequencies_cm-1": null, "permittivity_that_each_adds": null, "other_optical_frequencies_cm-1": null, "highest_polar_longitudinal_frequency_cm-1": null}, "structure": {"cell": {"a": 7.069, "b": 7.352, "c": 10.174}, "sites": [["Mg", "4a", 0, 0, 0], ["Mn", "4b", 0, 0, 0.5], ["Mn", "4c", 0.25, 0.25, 0.25], ["S", "8h", 0, 0.0316, 0.2507], ["S", "8i", 0.2489, 0.25, 0.4839]], "relaxed_in": "r²SCAN", "starting_structure": "a calculated one from the Materials Project"}, "ground_state": {"method": "r²SCAN", "program": "dft", "energy_above_hull_meV_per_atom": 42, "magnetic_order": "antiferromagnetic"}, "notes_on_the_results": {"notes": ["No permittivity is given. Perturbation theory here doesn't take r²SCAN with spin, so the crystal was relaxed again in PBEsol+U, with a U of 3.9 eV on Mn. These results are for that crystal, and the structure that is given is the one from which it began. The new cell is 1.0% larger. In PBEsol+U the crystal has no gap, so it screens a steady field completely.", "The remaining notes are on the crystal's structure and ground state.", "The crystal's relaxation began in space group C2/m with 14 atoms in the primitive cell, and ended within 0.03 Å of the higher symmetry of space group Imma.", "Learned potentials relaxed some other structures of this formula and put them higher, and DFT didn't calculate them, so one may still be lower.", "In its magnetic order, a distortion shifts atoms by up to 0.05 Å, which is averaged out in the structure that is given.", "Calculated moments can open a gap as narrow as this crystal's in one that is really a metal, as r²SCAN's do in TaSe₂, though a real gap may also be wider."]}, "run_times": {"this_property": ["PBEsol+U single point, 6 runs (28 atoms, 24 k-points, spin-polarised): 73 s to 1.8 min each on 4 vCPUs (Intel Xeon), summing to 9.7 min.", "PBEsol+U search for the lowest filling of the orbitals (28 atoms, 4 k-points, spin-polarised, light settings): 42 s on 4 vCPUs (Intel Xeon).", "PBEsol+U relaxation, 2 runs (28 atoms, spin-polarised): 3.9 min (200 k-points, 2 steps) and 5.6 min (72 k-points, 8 steps) on 16 vCPUs (AMD EPYC).", "PBEsol+U single point with band energies, 2 runs (28 atoms, 200 k-points, spin-polarised): 2.7 min (bands at 107 k-points) and 2.7 min (bands at 15 k-points) on 16 vCPUs.", "Together these used 4.7 vCPU-hours."]}}